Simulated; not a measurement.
{"formula": "Ta4AlC3", "space_group": "P6_3/mmc", "property": "relaxed structure and ground state", "method": {"name": "revPBE", "program": "dft", "in_general": "The crystal is relaxed with density functional theory in a plane-wave PAW code, using revPBE, a GGA functional, with spin. DFT starts from a learned potential's guess (PET-MAD or PET-OMat) where that lies near the starting structure, and from the starting structure too where the guess goes far. A few collinear magnetic orders are tried wherever a moment survives, and the relaxation keeps the starting symmetry unless such an order lowers it. All this is at 0 K, for perfectly ordered crystals, without zero-point energy, spin–orbit coupling, a Hubbard U or long-range dispersion forces.", "caveats": ["Two forms have this group. This is β, with some Ta in trigonal prisms of C, and α is calculated apart."]}, "values": {"volume_Å3_per_atom": 12.99, "density_g_per_cm3": 12.57, "formation_energy_eV_per_atom": -0.491, "band_gap_eV": 0.0, "magnetic_order": "none"}, "structure": {"cell": {"a": 3.113, "c": 24.767}, "sites": [["Ta", "4f", "1/3", "2/3", 0.0546], ["Ta", "4f", "1/3", "2/3", 0.659], ["Al", "2c", "1/3", "2/3", 0.25], ["C", "2a", 0, 0, 0], ["C", "4e", 0, 0, 0.1102]], "relaxed_in": "revPBE", "starting_structure": "a calculated one from the Materials Project", "before_relaxation": {"space_group": "P6_3/mmc", "cell": {"a": 3.108, "c": 24.682}, "sites": [["Ta", "4f", "1/3", "2/3", 0.0546], ["Ta", "4f", "1/3", "2/3", 0.6592], ["Al", "2c", "1/3", "2/3", 0.25], ["C", "2a", 0, 0, 0], ["C", "4e", 0, 0, 0.1103]]}}, "notes_on_the_results": {"notes": ["Relaxed Ta₄AlC₃: space group P6_3/mmc, 16 atoms in the primitive cell, 12.99 Å³ per atom, 12.57 g/cm³", "Neighbours: Ta1 has 6 C (3 at 2.25 and 3 at 2.26 Å) and 12 Ta (6 at 3.11, 3 at 3.15 and 3 at 3.25 Å) [TaC₆ trigonal prism]. Ta2 has 3 C at 2.17 Å, 3 Al at 2.88 Å and 9 Ta (6 at 3.11 and 3 at 3.15 Å). Al has 6 Ta at 2.88 Å and 6 Al at 3.11 Å [anticuboctahedron]. C1 has 6 Ta at 2.25 Å. C2 has 6 Ta (3 at 2.17 and 3 at 2.26 Å).", "Formation energy: −0.491 eV per atom, from bcc Ta (space group Im-3m), fcc Al (space group Fm-3m) and graphite (space group P6_3/mmc).", "Magnetism: no moments. No lower state came from starting with parallel spins.", "Band gap (revPBE): none, so it is a metal. Its electrons could fill whole bands, but these overlap the next by at least 1.52 eV. The density of states at the Fermi level, averaged over about 0.1 eV, is 0.27 per eV per atom."]}, "run_times": {"this_calculation": ["The learned potential PET-MAD, first guess at the structure, which DFT may not use (16 atoms): 8 s on 4 vCPUs (AMD EPYC).", "revPBE single point, 5 runs (16 atoms): from 4 s (242 k-points, light settings) to 19 s (242 k-points, spin-polarised, light settings) on 4 vCPUs (AMD EPYC), summing to 50 s.", "revPBE relaxation, 2 runs (16 atoms): 12 s (512 k-points, 5 steps) and 26 s (288 k-points, 6 steps) on 16 vCPUs.", "revPBE single point with band energies (16 atoms, 338 k-points, bands at 116 k-points): 8 s on 16 vCPUs (AMD EPYC).", "Together these used 16 vCPU-minutes."]}}